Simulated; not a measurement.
{"formula": "ScHf2Rh4Zn", "space_group": "R-3m", "property": "orbital make-up of the electronic states", "method": {"name": "r²SCAN, with Löwdin's projections of the states", "program": "our DFT code", "known_error": "In our tests on 61 crystals, our DFT code and VASP agreed within 0.05 eV on a centre and 1 point on a share nine times in ten, but another choice of orbitals often changes a share by 10 to 60% of itself, and typically moves a centre by 0.1 eV, or by 0.3 for an early metal's d and 0.7 for a metal's p."}, "notes": ["Our DFT code projects the states on free atoms' orbitals, made orthogonal by Löwdin's method, and our own script averages over energy, so counts and shares are approximate.", "A shell's centre is the mean energy of the middle 80% of its filled states, over all its element's atoms, and its marks are the means around their 10% and 90% points. Its count includes its share of the bonds, so a formally empty shell has one too.", "In our tests against measurement (in arXiv:1505.05245 and arXiv:2007.11150), r²SCAN put the d states of Zn and Cd 1.6 to 3.2 eV too high.", "Energies are from the Fermi level, and states are counted down to −12 eV, or −17 for Sc 3d, Hf 5d and Zn 3d. A shell may have gaps between its marks, so its centre is a mean and needn't be a level. Weight in a distant band can pull a mark far out, and the centre too.", "Densities of states are of both spins, and are converged to about 5%, except beside narrow peaks and in dips. Those at the Fermi level are averaged over about 0.1 eV, so beside a steep edge they take in its tail.", "The rest of the states lies in shells that aren't named, such as most elements' outer s, or in no orbital, as between the atoms. Most metals' empty p shells aren't projected on, so their neighbours' counts and shares take in part of that weight.", "The d shell of Sc is wide enough to take in part of the neighbours' states, so its weight in the filled states and at the Fermi level can be too high.", "These states are calculated without spin–orbit coupling, which would split Hf 5d."], "structure": {"cell": {"a": 4.486, "c": 22.047}, "sites": [["Sc", "3a", 0, 0, 0], ["Hf", "6c", 0, 0, 0.2449], ["Rh", "6c", 0, 0, 0.1235], ["Rh", "6c", 0, 0, 0.3745], ["Zn", "3b", 0, 0, 0.5]], "relaxed_in": "r²SCAN", "starting_structure": "a calculated one from the Alexandria database"}, "values": {"filled_shells": {"Sc 3d": {"electrons_per_atom": 1.8, "centre_eV": -3.22, "lower_mark_eV": -4.9, "upper_mark_eV": -1.0}, "Hf 5d": {"electrons_per_atom": 2.9, "centre_eV": -3.39, "lower_mark_eV": -5.4, "upper_mark_eV": -0.9}, "Rh 4d": {"electrons_per_atom": 8.4, "centre_eV": -3.33, "lower_mark_eV": -4.8, "upper_mark_eV": -2.0}, "Zn 3d": {"electrons_per_atom": 10.0, "centre_eV": -7.53, "lower_mark_eV": -7.6, "upper_mark_eV": -7.1}}, "states_at_the_fermi_level_per_eV_per_atom": 0.59, "mean_states_per_eV_per_atom_in_ranges_from_the_fermi_level": {"−1.5 to 0 eV": 0.31, "−0.3 to 0 eV": 0.36, "0 to 0.3 eV": 0.76, "0 to 1.5 eV": 0.81}, "shares_at_the_fermi_level_percent": {"Rh 4d": 48, "Hf 5d": 21, "Sc 3d": 7, "the rest": 24}, "states_at_the_fermi_level_per_eV_per_atom_of_its_element": {"Sc 3d": 0.33, "Hf 5d": 0.5, "Rh 4d": 0.57, "Zn 3d": 0.006}}, "ground_state": {"method": "r²SCAN", "program": "our DFT code", "energy_above_hull_meV_per_atom": 20, "magnetic_order": "none"}, "notes_on_the_results": {"notes": ["Within 1.5 eV of the Fermi level the density of states, per eV and atom and averaged over about 0.1 eV, is highest (1.05) at +1.40 eV. Within 1.5 eV of the Fermi level it is lowest (0.15) at −0.55 eV."]}, "run_times": {"this_property": ["Our DFT code, r²SCAN single point with density of states (8 atoms, 9×9×9 k-mesh, 17×17×17 k-mesh for the density of states): 29 s on 16 vCPUs (AMD EPYC)."]}}